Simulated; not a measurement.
{"series": "Gases in amorphous SiO₂", "what_changes": "the gas", "about": "These values are gathered from the members' own records, and the series may have further members that aren't given here. A pair of members is compared in the methods that have both. The methods disagree on it if two put it in opposite orders, each by more than any stated margin, and it's otherwise too close to tell if one is within that margin. Signs are counted likewise. A percentage is null where the mean size is within the margin. Agreement between methods doesn't show that they're right.", "quantities": [{"quantity": "the energy of solution at the lowest site, above the free gas, in eV", "methods_and_checks": ["Plane-wave PAW DFT in VASP 6.6.1, at Γ, as medians over up to five periodic amorphous cells of about 100 to 150 atoms, each with one whole, neutral molecule or atom of the gas. The cells were quenched by a learned potential, or built by bond switching with an assumed chemistry, and then relaxed by DFT. A learned potential proposed the sites and paths, with N₂ standing in for O₂ and NO, and r²SCAN+rVV10 converged those that decide. The other methods are single points at its structures, and r²SCAN alone lacks long-range dispersion. There is no zero-point or thermal term. Only the whole gas is followed. One that reacts with a film may be held more tightly, or pass through in another form, which these values leave out. r²SCAN+rVV10's medians, with zero-point energy, were compared with measurements by marks that were set beforehand. For He, Ne, H₂, O₂, Ar and N₂ in plain, melt-quenched amorphous SiO₂ they're 0.07 eV from silica glass's heats of solution on average, and five bind too strongly. That passes the mark of 0.1 eV, but is 64% of their mean size, so it shows little more than that they're small. SiO₂ of ordinary density that was built by bond switching does the same. No other member was checked."], "members": [{"member": "He", "note": "In 5 of 5 cells, r²SCAN+rVV10 gives -0.04, -0.04, -0.04, -0.04 and -0.04.", "r²SCAN": -0.01}, {"member": "Ne", "note": "In 5 of 5 cells, r²SCAN+rVV10 gives -0.16, -0.14, -0.16, -0.15 and -0.16.", "r²SCAN+rVV10": -0.16, "rev-vdW-DF2": -0.1, "PBE0-D3(BJ)": -0.08}, {"member": "Ar", "note": "In 5 of 5 cells, r²SCAN+rVV10 gives -0.25, -0.28, -0.29, -0.25 and -0.22.", "r²SCAN+rVV10": -0.25, "rev-vdW-DF2": -0.22, "PBE0-D3(BJ)": -0.22, "r²SCAN": -0.08}, {"member": "Kr", "note": "In 5 of 5 cells, r²SCAN+rVV10 gives -0.25, -0.36, -0.33, -0.29 and -0.19.", "r²SCAN+rVV10": -0.29, "rev-vdW-DF2": -0.27, "PBE0-D3(BJ)": -0.31, "r²SCAN": -0.07}, {"member": "Xe", "note": "In 5 of 5 cells, r²SCAN+rVV10 gives -0.17, -0.46, -0.31, -0.38 and -0.04.", "r²SCAN+rVV10": -0.31, "rev-vdW-DF2": -0.22, "PBE0-D3(BJ)": -0.32}, {"member": "H₂", "note": "In 5 of 5 cells, r²SCAN+rVV10 gives -0.12, -0.11, -0.14, -0.12 and -0.14.", "r²SCAN+rVV10": -0.12}, {"member": "HF", "note": "In 5 of 5 cells, r²SCAN+rVV10 gives -0.49, -0.53, -0.51, -0.48 and -0.52.", "r²SCAN+rVV10": -0.51, "rev-vdW-DF2": -0.41, "PBE0-D3(BJ)": -0.4, "r²SCAN": -0.36}, {"member": "H₂O", "note": "In 5 of 5 cells, r²SCAN+rVV10 gives -0.49, -0.51, -0.54, -0.53 and -0.58.", "rev-vdW-DF2": -0.39, "r²SCAN": -0.32}, {"member": "NH₃", "note": "In 5 of 5 cells, r²SCAN+rVV10 gives -0.74, -0.56, -0.64, -0.81 and -0.75.", "PBE0-D3(BJ)": -0.72, "r²SCAN": -0.52}, {"member": "CH₄", "note": "In 5 of 5 cells, r²SCAN+rVV10 gives -0.29, -0.38, -0.34, -0.30 and -0.26.", "r²SCAN+rVV10": -0.3, "rev-vdW-DF2": -0.29, "PBE0-D3(BJ)": -0.34, "r²SCAN": -0.08}, {"member": "CO", "note": "In 5 of 5 cells, r²SCAN+rVV10 gives -0.30, -0.34, -0.37, -0.29 and -0.28.", "r²SCAN+rVV10": -0.3, "rev-vdW-DF2": -0.28, "PBE0-D3(BJ)": -0.31, "r²SCAN": -0.1}, {"member": "N₂", "note": "In 5 of 5 cells, r²SCAN+rVV10 gives -0.28, -0.31, -0.32, -0.25 and -0.26.", "r²SCAN+rVV10": -0.28, "rev-vdW-DF2": -0.24, "PBE0-D3(BJ)": -0.27, "r²SCAN": -0.07}, {"member": "NO", "note": "In 5 of 5 cells, r²SCAN+rVV10 gives -0.35, -0.34, -0.37, -0.31 and -0.36.", "r²SCAN+rVV10": -0.35, "rev-vdW-DF2": -0.29, "PBE0-D3(BJ)": -0.26, "r²SCAN": -0.12}, {"member": "O₂", "note": "In 5 of 5 cells, r²SCAN+rVV10 gives -0.31, -0.30, -0.33, -0.27 and -0.29.", "r²SCAN+rVV10": -0.3, "rev-vdW-DF2": -0.25, "PBE0-D3(BJ)": -0.22, "r²SCAN": -0.1}, {"member": "HCl", "note": "In 5 of 5 cells, r²SCAN+rVV10 gives -0.42, -0.46, -0.47, -0.42 and -0.46.", "rev-vdW-DF2": -0.38, "PBE0-D3(BJ)": -0.41, "r²SCAN": -0.19}, {"member": "CO₂", "note": "In 5 of 5 cells, r²SCAN+rVV10 gives -0.47, -0.47, -0.58, -0.47 and -0.45.", "rev-vdW-DF2": -0.41, "PBE0-D3(BJ)": -0.42}, {"member": "Cl₂", "note": "In 5 of 5 cells, r²SCAN+rVV10 gives -0.45, -0.63, -0.63, -0.58 and -0.36.", "r²SCAN+rVV10": -0.58, "PBE0-D3(BJ)": -0.58}]}, {"quantity": "the barrier to permeation, which is the highest energy on the lowest endless path minus the free gas's, in eV", "methods_and_checks": ["Plane-wave PAW DFT in VASP 6.6.1, at Γ, as medians over up to five periodic amorphous cells of about 100 to 150 atoms, each with one whole, neutral molecule or atom of the gas. The cells were quenched by a learned potential, or built by bond switching with an assumed chemistry, and then relaxed by DFT. A learned potential proposed the sites and paths, with N₂ standing in for O₂ and NO, and r²SCAN+rVV10 converged those that decide. The other methods are single points at its structures, and r²SCAN alone lacks long-range dispersion. There is no zero-point or thermal term. Only the whole gas is followed. One that reacts with a film may be held more tightly, or pass through in another form, which these values leave out. r²SCAN+rVV10's medians, with zero-point energy, were compared with measurements by marks that were set beforehand. Plain, melt-quenched amorphous SiO₂ passes, against silica glass. For He, Ne, H₂, O₂, Ar and N₂ the barriers to diffusion are off by 0.11 eV (14%) on average, and the permeabilities, at 200 to 1,000 °C, by a factor of 5. With Kr too, the permeabilities' activation energies are off by 0.16 eV (19%). Ar's barriers are too high, and O₂'s and N₂'s too low. SiO₂ of ordinary density that was built by bond switching is too open: its permeabilities are about 30 times too high, and their activation energies just miss their mark of 25%. A looser set of four barriers to diffusion, whose real films may differ from these cells, is off by 44%, and misses its mark of 35%. He's in amorphous ZrSiO₄ is within 1%, and water's is too low by under 10% in SiO₂ and by about a quarter in porous SiCOH, but H₂'s in hydrogenated carbon is six times too high. Against membranes that probably have pores or defects, with no mark, the activation energies of He and H₂ in SiC:H are six to eight times too high, and in the most methylated SiCOH, He's is about 20% too high and CO₂'s a third of the measured one. So a deposited film may pass a gas far more easily than these cells do. No other member was checked."], "members": [{"member": "He", "note": "In 5 of 5 cells, r²SCAN+rVV10 gives 0.19, 0.19, 0.14, 0.01 and 0.18.", "r²SCAN+rVV10": 0.18, "rev-vdW-DF2": 0.22, "r²SCAN": 0.23}, {"member": "Ne", "note": "In 5 of 5 cells, r²SCAN+rVV10 gives 0.24, 0.29, 0.24, -0.05 and 0.26.", "r²SCAN+rVV10": 0.24, "rev-vdW-DF2": 0.41, "PBE0-D3(BJ)": 0.39, "r²SCAN": 0.36}, {"member": "Ar", "r²SCAN": 1.38}, {"member": "Kr", "note": "In 5 of 5 cells, r²SCAN+rVV10 gives 1.43, 1.63, 1.62, 0.33 and 1.70.", "r²SCAN+rVV10": 1.62, "rev-vdW-DF2": 1.73, "PBE0-D3(BJ)": 1.62, "r²SCAN": 1.9}, {"member": "Xe", "note": "In 5 of 5 cells, r²SCAN+rVV10 gives 2.71, 2.40, 2.44, 0.70 and 2.65.", "r²SCAN+rVV10": 2.44, "rev-vdW-DF2": 2.51, "PBE0-D3(BJ)": 2.34, "r²SCAN": 2.82}, {"member": "H₂", "note": "In 5 of 5 cells, r²SCAN+rVV10 gives 0.27, 0.31, 0.24, -0.01 and 0.32. Doubts: a cell's value may be too low.", "r²SCAN+rVV10": 0.27, "rev-vdW-DF2": 0.32, "PBE0-D3(BJ)": 0.26, "r²SCAN": 0.37}, {"member": "HF", "note": "In 5 of 5 cells, r²SCAN+rVV10 gives -0.03, 0.06, -0.05, -0.26 and 0.04. Doubts: a lower path may have been missed; a cell's value may be too low.", "r²SCAN+rVV10": -0.03, "PBE0-D3(BJ)": 0.12}, {"member": "H₂O", "note": "In 5 of 5 cells, r²SCAN+rVV10 gives 0.14, 0.13, 0.11, -0.22 and 0.14. Doubts: a relaxation failed; a cell's highest top wasn't reached; a lower path may have been missed; a cell's value is only a lower bound; a cell's value may be too low.", "rev-vdW-DF2": 0.22, "PBE0-D3(BJ)": 0.21, "r²SCAN": 0.31}, {"member": "NH₃", "note": "In 5 of 5 cells, r²SCAN+rVV10 gives 0.04, 0.20, 0.15, -0.05 and 0.43. Doubts: a lower path may have been missed.", "PBE0-D3(BJ)": 0.18, "r²SCAN": 0.38}, {"member": "CH₄", "note": "In 5 of 5 cells, r²SCAN+rVV10 gives 1.43, 1.51, 1.44, 0.20 and 1.43.", "r²SCAN+rVV10": 1.43, "rev-vdW-DF2": 1.53, "PBE0-D3(BJ)": 1.45, "r²SCAN": 1.72}, {"member": "CO", "note": "In 5 of 5 cells, r²SCAN+rVV10 gives 0.69, 0.74, 0.83, -0.02 and 0.64."}, {"member": "N₂", "note": "In 5 of 5 cells, r²SCAN+rVV10 gives 0.79, 0.87, 0.93, 0.03 and 0.79.", "rev-vdW-DF2": 0.91, "PBE0-D3(BJ)": 0.89}, {"member": "NO", "note": "In 5 of 5 cells, r²SCAN+rVV10 gives 0.50, 0.64, 0.60, -0.10 and 0.46.", "PBE0-D3(BJ)": 0.68}, {"member": "O₂", "note": "In 5 of 5 cells, r²SCAN+rVV10 gives 0.44, 0.57, 0.61, -0.10 and 0.45.", "PBE0-D3(BJ)": 0.66}, {"member": "HCl", "rev-vdW-DF2": 1.31, "PBE0-D3(BJ)": 1.22, "r²SCAN": 1.48}, {"member": "CO₂", "note": "In 5 of 5 cells, r²SCAN+rVV10 gives 0.56, 0.47, 0.65, -0.11 and 0.67."}, {"member": "Cl₂", "rev-vdW-DF2": 1.37, "PBE0-D3(BJ)": 1.27, "r²SCAN": 1.7}]}, {"quantity": "the barrier to diffusion, which is the highest energy on the lowest endless path minus the lowest site's, in eV", "methods_and_checks": ["Plane-wave PAW DFT in VASP 6.6.1, at Γ, as medians over up to five periodic amorphous cells of about 100 to 150 atoms, each with one whole, neutral molecule or atom of the gas. The cells were quenched by a learned potential, or built by bond switching with an assumed chemistry, and then relaxed by DFT. A learned potential proposed the sites and paths, with N₂ standing in for O₂ and NO, and r²SCAN+rVV10 converged those that decide. The other methods are single points at its structures, and r²SCAN alone lacks long-range dispersion. There is no zero-point or thermal term. Only the whole gas is followed. One that reacts with a film may be held more tightly, or pass through in another form, which these values leave out. r²SCAN+rVV10's medians, with zero-point energy, were compared with measurements by marks that were set beforehand. Plain, melt-quenched amorphous SiO₂ passes, against silica glass. For He, Ne, H₂, O₂, Ar and N₂ the barriers to diffusion are off by 0.11 eV (14%) on average, and the permeabilities, at 200 to 1,000 °C, by a factor of 5. With Kr too, the permeabilities' activation energies are off by 0.16 eV (19%). Ar's barriers are too high, and O₂'s and N₂'s too low. SiO₂ of ordinary density that was built by bond switching is too open: its permeabilities are about 30 times too high, and their activation energies just miss their mark of 25%. A looser set of four barriers to diffusion, whose real films may differ from these cells, is off by 44%, and misses its mark of 35%. He's in amorphous ZrSiO₄ is within 1%, and water's is too low by under 10% in SiO₂ and by about a quarter in porous SiCOH, but H₂'s in hydrogenated carbon is six times too high. Against membranes that probably have pores or defects, with no mark, the activation energies of He and H₂ in SiC:H are six to eight times too high, and in the most methylated SiCOH, He's is about 20% too high and CO₂'s a third of the measured one. So a deposited film may pass a gas far more easily than these cells do. No other member was checked."], "members": [{"member": "He", "note": "In 5 of 5 cells, r²SCAN+rVV10 gives 0.23, 0.23, 0.19, 0.05 and 0.22.", "r²SCAN+rVV10": 0.22, "rev-vdW-DF2": 0.27, "PBE0-D3(BJ)": 0.22, "r²SCAN": 0.23}, {"member": "Ne", "note": "In 5 of 5 cells, r²SCAN+rVV10 gives 0.40, 0.44, 0.40, 0.09 and 0.42.", "r²SCAN+rVV10": 0.4, "rev-vdW-DF2": 0.51}, {"member": "Ar", "r²SCAN+rVV10": 1.37, "rev-vdW-DF2": 1.39, "PBE0-D3(BJ)": 1.39, "r²SCAN": 1.4}, {"member": "Kr", "note": "In 5 of 5 cells, r²SCAN+rVV10 gives 1.69, 1.99, 1.95, 0.62 and 1.89.", "r²SCAN+rVV10": 1.89, "rev-vdW-DF2": 1.87, "PBE0-D3(BJ)": 1.88, "r²SCAN": 1.91}, {"member": "Xe", "r²SCAN+rVV10": 2.74, "rev-vdW-DF2": 2.73, "PBE0-D3(BJ)": 2.66, "r²SCAN": 2.76}, {"member": "H₂", "note": "In 5 of 5 cells, r²SCAN+rVV10 gives 0.39, 0.42, 0.38, 0.11 and 0.46. Doubts: a cell's value may be too low.", "r²SCAN+rVV10": 0.39, "PBE0-D3(BJ)": 0.41, "r²SCAN": 0.41}, {"member": "HF", "note": "In 5 of 5 cells, r²SCAN+rVV10 gives 0.46, 0.59, 0.47, 0.22 and 0.56. Doubts: a lower path may have been missed; a cell's value may be too low.", "PBE0-D3(BJ)": 0.51, "r²SCAN": 0.48}, {"member": "H₂O", "note": "In 5 of 5 cells, r²SCAN+rVV10 gives 0.63, 0.63, 0.65, 0.31 and 0.73. Doubts: a relaxation failed; a cell's highest top wasn't reached; a lower path may have been missed; a cell's value is only a lower bound; a cell's value may be too low."}, {"member": "NH₃", "note": "Doubts: a lower path may have been missed.", "PBE0-D3(BJ)": 0.81, "r²SCAN": 0.8}, {"member": "CH₄", "note": "In 5 of 5 cells, r²SCAN+rVV10 gives 1.72, 1.89, 1.78, 0.51 and 1.69.", "r²SCAN+rVV10": 1.72, "rev-vdW-DF2": 1.73, "PBE0-D3(BJ)": 1.77, "r²SCAN": 1.77}, {"member": "CO"}, {"member": "N₂", "rev-vdW-DF2": 1.14, "r²SCAN": 1.12}, {"member": "NO", "note": "In 5 of 5 cells, r²SCAN+rVV10 gives 0.86, 0.98, 0.97, 0.20 and 0.82.", "r²SCAN": 0.9}, {"member": "O₂", "note": "In 5 of 5 cells, r²SCAN+rVV10 gives 0.75, 0.87, 0.94, 0.17 and 0.74.", "rev-vdW-DF2": 0.85, "PBE0-D3(BJ)": 0.89, "r²SCAN": 0.81}, {"member": "HCl", "note": "In 5 of 5 cells, r²SCAN+rVV10 gives 1.45, 1.71, 1.68, 0.53 and 1.78.", "r²SCAN+rVV10": 1.68, "rev-vdW-DF2": 1.74, "PBE0-D3(BJ)": 1.67, "r²SCAN": 1.7}, {"member": "CO₂", "rev-vdW-DF2": 1.14, "r²SCAN": 1.1}, {"member": "Cl₂", "note": "In 5 of 5 cells, r²SCAN+rVV10 gives 1.62, 1.84, 2.01, 0.75 and 1.83.", "r²SCAN+rVV10": 1.83, "rev-vdW-DF2": 1.85, "PBE0-D3(BJ)": 1.81, "r²SCAN": 1.88}]}]}